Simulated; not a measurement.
{"formula": "SrCoZn3", "space_group": "Pm-3m", "property": "electric field gradients and quadrupole couplings", "method": {"name": "r²SCAN", "program": "dft", "known_error": "In our tests on 74 crystals, none a known magnet or with a U, 83 quadrupole couplings lay typically 10% from the measured ones, but small ones can be far off, and in four salts with nearly degenerate d orbitals Fe's Mössbauer splittings were mostly 1.6 to 3 times too large."}, "notes": ["The gradients are for atoms at rest. Vzz is the tensor's principal value of largest size. A coupling is the size of eQVzz/h, for the isotope's tabulated quadrupole moment Q (Stone, IAEA, INDC(NDS)-0833, 2021).", "The gradients are those of the magnetic state, whose order, uneven filling of the orbitals or slight distortion can give a site a gradient or an asymmetry that the structure's symmetry forbids. Where it makes a site's atoms differ, the largest is given. An NQR line leaves out the hyperfine field of that order, which would split it.", "The remaining notes are on the crystal's structure and ground state.", "r²SCAN puts the magnetic metals Cr, Fe and Co too low in energy beside many of their compounds, so one that has been made can seem unstable, most of all where that element is among its competing phases."], "caution": "The crystal's structure or ground state is in some doubt; see the notes after the results.", "structure": {"cell": {"a": 4.634}, "sites": [["Sr", "1a", 0, 0, 0], ["Co", "1b", 0.5, 0.5, 0.5], ["Zn", "3c", 0, 0.5, 0.5]], "relaxed_in": "r²SCAN", "starting_structure": "a calculated one from the Alexandria database"}, "values": {"sites": {"Sr": {"Vzz_1e21_V_per_m2": 0.0}, "Co": {"Vzz_1e21_V_per_m2": 0.0}, "Zn": {"Vzz_1e21_V_per_m2": -9.43, "asymmetry": 0.0, "Vzz_axis": "along ⟨100⟩ (towards a neighbouring Co)", "isotope": "67Zn", "quadrupole_coupling_size_MHz": 27.8, "highest_NQR_line_MHz": 8.35}}}, "ground_state": {"method": "r²SCAN", "program": "dft", "energy_above_hull_meV_per_atom": 126, "magnetic_order": "antiferromagnetic"}, "notes_on_the_results": {"notes": ["Among the atoms of Zn, Vzz lies along 3 different directions.", "The remaining notes are on the crystal's structure and ground state.", "Only some starts reach its moments, and DFT often gives such a metal moments that the real one lacks, so this one's may not be real."]}, "run_times": {"this_property": ["r²SCAN single point with electric field gradients, 2 runs (10 atoms, spin-polarised): 11 s (1,024 k-points) and 20 s (2,000 k-points) on 16 vCPUs (AMD EPYC)."]}}